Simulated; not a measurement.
{"formula": "Ni2GeO4", "space_group": "Fd-3m", "property": "a calculation that gave no result", "of": {"calculation": "a slab", "settings": {"faces": 3, "most_electrons": 3000, "hybrid_electrons": 1650, "states": true, "thickness": 12, "hybrid": true}, "face": "(3 1 1)", "cut": "1 of 2"}, "method": {"name": "a slab, for the crystal as relaxed in r²SCAN+U (U = 2.4 eV on Ni)", "program": "dft"}, "notes": ["The remaining notes are on the crystal's structure and ground state.", "In our tests on oxides of divalent Mn or Ni, the gap in r²SCAN with a U was mostly too narrow, by up to 1.8 eV.", "r²SCAN+U can choose the wrong magnetic order, or give one to a crystal that really has none."], "caution": "The crystal's structure or ground state is in some doubt; see the notes after the results.", "structure": {"origin_choice": 2, "cell": {"a": 8.239}, "sites": [["Ni", "16c", 0, 0, 0], ["Ge", "8b", 0.375, 0.375, 0.375], ["O", "32e", 0.2503, 0.2503, 0.2503]], "relaxed_in": "r²SCAN+U (U = 2.4 eV on Ni)", "starting_structure": "a calculated one from the Materials Project"}, "ground_state": {"method": "r²SCAN+U", "program": "dft", "energy_above_hull_meV_per_atom": 0, "magnetic_order": "antiferromagnetic"}, "notes_on_the_results": {"notes": ["The slab of (3 1 1) gave no values. A run needed more time or memory than it was given.", "The remaining notes are on the crystal's structure and ground state.", "Learned potentials relaxed some other structures of this formula and put them higher, and DFT didn't calculate them, so one may still be lower."]}, "run_times": {"this_calculation": ["The learned potential PET-OMat, first guess at the structure, which DFT may not use (28 atoms): 11 s on 4 vCPUs (AMD EPYC).", "The learned potential PET-OMat, screening and relaxations of candidate slabs, 5 runs: from 8 s (at most 96 atoms) to 6.6 min (at most 189 atoms, 4 faces) on 16 vCPUs, summing to 16 min.", "r²SCAN+U single point, 11 runs (spin-polarised): from 37 s (28 atoms, 5×5×5 k-mesh) to 14 min (84 atoms, 16 k-points, cell with vacuum) on 16 vCPUs (AMD EPYC), summing to 64 min.", "r²SCAN+U single point, 3 runs (28 atoms, spin-polarised): from 49 s (48 k-points) to 85 s (40 k-points) on 4 vCPUs (AMD EPYC), summing to 3.5 min.", "r²SCAN+U single point, 6 runs (spin-polarised, cell with vacuum): from 6.3 min (140 atoms, 4 k-points) to 88 min (84 atoms, 100 k-points) on 32 vCPUs, summing to 4.5 h.", "r²SCAN+U relaxation in a fixed cell, 5 runs (spin-polarised, cell with vacuum): from 3.5 min (56 atoms, 9 k-points, 4 steps) to 37 min (84 atoms, 6 k-points, 8 steps) on 16 vCPUs, summing to 80 min.", "r²SCAN+U relaxation in a fixed cell, 3 runs (spin-polarised, cell with vacuum): from 22 min (140 atoms, 6 k-points, 4 steps) to 75 min (224 atoms, 4 k-points, 4 steps) on 32 vCPUs, summing to 2.1 h.", "r²SCAN+U single point with band energies, 3 runs (spin-polarised, cell with vacuum): from 11 min (84 atoms, 25 k-points, bands at 28 k-points) to 69 min (140 atoms, 8 k-points, bands at 22 k-points) on 32 vCPUs, summing to 92 min.", "r²SCAN+U single point with band energies (28 atoms, 32 k-points, bands at 1 k-point, spin-polarised): 40 s on 4 vCPUs (AMD EPYC).", "HSE06 single point, 3 runs (spin-polarised): from 4.2 min (28 atoms, 32 k-points) to 56 min (56 atoms, 9 k-points, cell with vacuum) on 16 vCPUs (AMD EPYC), summing to 96 min.", "HSE06 single point, 2 runs (spin-polarised, cell with vacuum): 72 min (84 atoms, 6 k-points) and 9.5 h (140 atoms, 4 k-points) on 32 vCPUs.", "r²SCAN+U single point, with its SCF unconverged (224 atoms, 4 k-points, spin-polarised, cell with vacuum): 89 min on 32 vCPUs (Intel Xeon).", "r²SCAN+U single point, out of memory, 2 runs (224 atoms, spin-polarised, cell with vacuum): 35 s (4 k-points) and 51 s (30 k-points) on 32 vCPUs.", "r²SCAN+U single point with band energies, out of memory (224 atoms, 4 k-points, bands at 14 k-points, spin-polarised, cell with vacuum): 34 min on 32 vCPUs (Intel Xeon).", "Together these used 738 vCPU-hours."]}}